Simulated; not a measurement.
{"formula": "Ba2CuHgO4", "space_group": "P4/mmm", "property": "barrier to an ion's migration", "of": {"ion": "O", "charge": -2, "mechanism": "interstitial", "path": "the easiest"}, "method": {"name": "HSE06 in a supercell, on paths from nudged elastic bands in the learned potential PET-OMat", "program": "The DFT code, with UPET 0.3.1 and ASE 3.30 for the paths", "known_error": "In our tests on 21 barriers of charged defects in insulators, nearly all of them vacancies, HSE06 missed the measured one by 0.16 eV on average and was too low in 17, where r²SCAN missed by 0.13 eV; none of those tests was on a magnet."}, "notes": ["The barrier is the least energy, above the lowest form of one isolated interstitial, at which the hops that were found join into an endless path. The energy to make the interstitial, its binding to other defects, and zero-point motion are left out.", "The potential's own figures, the hops' lengths and the size corrections come from structures that the learned potential PET-OMat relaxed and DFT didn't. The potential was trained on PBE, and has no notion of charge.", "Each energy has its own size correction, for the strain between the defect and its periodic copies, which the potential finds in a cell of 256 atoms.", "HSE06 samples the supercell's whole zone with a mesh of 4 k-points.", "The search follows a limited number of forms and hops, and can miss a lower path.", "Fixed settings of the search for hops, unless a run says otherwise: BFGS relaxes the defect's forms to 0.015 eV/Å or for 150 steps, whichever comes first. Each hop is first relaxed halfway along, in up to 5 of the roomiest ways past the atoms in between. Only hops that may bear on a barrier, and a few more, get a band, by one of those ways. Another way gets one only if its middle lies below that band's top, so a lower way can be missed. A band starts with 5 to 9 images between its ends, and has springs of 1 eV/Å² and the improved tangent. FIRE moves it to 0.3 eV/Å or for 25 steps, and then, with its top image climbing and looser limits for the others, to 0.04 eV/Å or for 80 steps. A band that passes a resting place is split there. A top image that hasn't settled is then moved on its own, by BFGS. A hop is given up if its ends relax to other places, if over 0.12 eV/Å is left on its top image, or if an atom jumps over 2.2 Å between images. In a larger cell BFGS relaxes each form and saddle to 0.01 eV/Å or for 110 steps, with a saddle kept from moving along its unstable mode, or along its band if none is found. It counts as lost there if its fastest atom's distance to one of its 4 nearest neighbours changes by over 0.3 Å. Any band still running 120 minutes into the search is stopped, and so is any relaxation at 180 minutes.", "Fixed settings of the denser bands in PET-OMat: up to 12 hops that still have no saddle, and may decide the easiest path or the barrier that was asked for, get such bands from two starts, and keep the lower. Those have 7 to 35 images between their ends, whatever number the run has set, and springs of 5 eV/Å². FIRE moves them whole for up to 250 steps, and only then do their top images climb, by BFGS. They are given up 220 minutes into the search, and in this potential the search's other two limits on time are 180 minutes longer than usual.", "Fixed settings of DFT's correction of a hop: it takes up to 10 quasi-Newton steps, which start from the potential's force constants and move no atom over 0.2 Å. They end once the next is predicted to change the energy by under 0.02 eV, or 0.06 after the last that is allowed, and that change is added. A saddle whose first forces reach 0.15 eV/Å (rms) is also tested by a step off it, if any step is left. HSE06 takes its own such steps after the semilocal functional's, from that one's geometry and force constants wherever it has settled the cell.", "The values leave out spin–orbit coupling.", "The remaining notes are on the crystal's structure and ground state.", "r²SCAN can choose the wrong magnetic order, or give one to a crystal that really has none."], "caution": "Some of these results are doubtful; see the notes after them.", "values": {"barrier_eV": 1.0, "path_crosses_the_crystal": "in the ab plane", "hops_calculated_in_DFT": [{"between": "two like interstitial sites", "length_Å": 3.89, "direction": "along a", "saddle_above_the_lowest_form_eV": 1.0}], "neighbours_of_the_moving_ion": {"at_the_limiting_saddle": "2 Hg at 2.24 Å and 2 Ba at 2.76 Å", "nearest_other_atom_there": "O at 2.82 Å", "nearest_Hg_there_had_they_not_moved": "2.04 Å"}, "size_correction_in_the_barrier_eV": 0.02, "by_the_learned_potential_alone": {"barrier_eV": 1.03, "energies_along_the_limiting_hop_without_size_correction_eV": [0.0, 0.17, 0.56, 0.91, 1.01, 0.91, 0.56, 0.17, 0.0], "limiting_hop_bows_by_Å": 0.5}}, "structure": {"cell": {"a": 3.888, "c": 9.632}, "sites": [["Ba", "2g", 0, 0, 0.196], ["Cu", "1c", 0.5, 0.5, 0], ["Hg", "1d", 0.5, 0.5, 0.5], ["O", "2f", 0, 0.5, 0], ["O", "2h", 0.5, 0.5, 0.2948]], "relaxed_in": "r²SCAN", "starting_structure": "a calculated one from the Materials Project"}, "ground_state": {"method": "r²SCAN", "program": "dft", "energy_above_hull_meV_per_atom": 0, "magnetic_order": "antiferromagnetic"}, "notes_on_the_results": {"notes": ["The supercell has 128 atoms and repeats every 11.0 Å, with the crystal's lattice held. The interstitial is made by adding O²⁻, against a uniform background charge, so no polaron goes with it. The lattice is r²SCAN's, and HSE06's own could give another barrier. The potential has no notion of charge, so its own energies may be those of another charge.", "As the potential relaxes it, without DFT, the interstitial is at (0.00, 0.00, 0.50), with 4 Hg at 2.64 Å and 2 Ba at 2.66 Å.", "For comparison, r²SCAN by the DFT code puts the limiting saddle 0.96 eV above the same form of the interstitial, with the same correction for the cell's size, where HSE06 has 1.00.", "The supercell's net moment is 0.0 μB with the interstitial at rest, and 0.0 at the saddle. Each was started from one pattern of spins, and other states of the spins or orbitals, which weren't searched, could shift the barrier.", "On the interstitial as r²SCAN had relaxed it, HSE06 found forces of 0.22 eV/Å (rms), and took 2 steps, which moved atoms by up to 0.03 Å. On the saddle as r²SCAN had relaxed it, HSE06 found forces of 0.25 eV/Å (rms), and took 2 steps, which moved atoms by up to 0.17 Å.", "Of 4 candidate hops, the potential has a finished band for 3. The search dropped 1 of the 4 beforehand, for lying over about 5 eV halfway or for sliding to another resting place. With no correction for the cell's size, it has the limiting hop's top at 1.01 eV. The lowest hops that this calculation left to the potential are one in which 2 atoms move together, by 3.39 and 3.38 Å, with its top at 1.29 eV; another in which 2 atoms move together, by 3.39 and 3.38 Å, at 1.30 eV.", "To the potential this lattice is squeezed, with a mean pressure of 2.8 GPa, which can shift its own values. PET-OMat takes no spins as input, and learned mostly from parallel ones.", "In the supercell the potential has 1.01 eV for the saddle that limits its own easiest path, and on the same structures, with no atom moved, a second potential, MACE-MPA-0, has 0.84 eV.", "The remaining notes are on the crystal's structure and ground state.", "Without a U, the gap in r²SCAN of a compound with moments on an open d shell can be several times too narrow."]}, "run_times": {"this_property": ["PBEsol+U single point, 2 runs (16 atoms, 9 k-points, spin-polarised): 9 to 10 s each on 4 vCPUs (AMD EPYC).", "PBEsol+U search for the lowest filling of the orbitals (16 atoms, 9 k-points, spin-polarised, light settings): 7 s on 4 vCPUs (AMD EPYC).", "HSE06 single point, 2 runs (16 atoms, 16 k-points, spin-polarised): 17 s each on 16 vCPUs (AMD EPYC).", "HSE06 single point, 7 runs (129 atoms, 4 k-points, spin-polarised, charged cell): 6.1 to 11 min each on 32 vCPUs, summing to 56 min.", "r²SCAN single point (16 atoms, 16 k-points, spin-polarised): 12 s on 4 vCPUs (AMD EPYC).", "r²SCAN single point, 4 runs (129 atoms, 4 k-points, spin-polarised, charged cell): 54 to 88 s each on 16 vCPUs (AMD EPYC), summing to 4.3 min.", "The learned potential PET-OMat, relaxations and nudged elastic bands for an interstitial's hops, then single points of the smaller cell in MACE-MPA-0 (129 atoms, at least 3 paths, minima and saddles relaxed again with 257 atoms): 6.7 min on 16 vCPUs (AMD EPYC).", "The learned potential PET-OMat, finite-difference Hessian to precondition DFT's steps, 2 runs (129 atoms): 2.2 to 2.3 min each on 4 vCPUs (AMD EPYC).", "Together these used 33 vCPU-hours."]}}